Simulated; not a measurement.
{"formula": "MgFe4(PO4)4", "space_group": "P-1", "property": "refractive index and optical absorption", "method": {"name": "r²SCAN+U by independent particles, moved to HSE06's gap, without excitons, local fields, phonons or spin–orbit coupling", "program": "dft", "known_error": "We have no test on magnets, and in our tests on 54 other crystals with direct gaps over 1.2 eV, it missed the refractive index measured below the gap by 3% on average."}, "notes": ["In a magnet one shift for all transitions is crude, and those within an ion's own shell, which colour many such crystals, are missing.", "The onsets share the error of HSE06's gap. In our tests on 44 magnetic insulators of 3d metals, HSE06 missed the measured gap, mostly an edge of absorption, by 0.7 eV on average, and was usually too wide.", "The remaining notes are on the crystal's structure and ground state.", "In our tests on oxides, the gap in r²SCAN with a U missed measured ones by 0.5 eV on average, and was about as often too wide as too narrow.", "r²SCAN+U can choose the wrong magnetic order, or give one to a crystal that really has none."], "caution": "Some of these results are doubtful; see the notes after them.", "structure": {"cell": {"a": 5.285, "b": 7.74, "c": 8.659, "alpha": 85.93, "beta": 86.26, "gamma": 73.47}, "sites": [["Mg", "1a", 0, 0, 0], ["Fe", "2i", 0.0452, 0.2072, 0.4769], ["Fe", "2i", 0.4321, 0.3118, 0.9763], ["P", "2i", 0.1055, 0.695, 0.1832], ["P", "2i", 0.3622, 0.8115, 0.6885], ["O", "2i", -0.0095, 0.3475, 0.6522], ["O", "2i", 0.127, 0.2375, 0.9278], ["O", "2i", 0.1889, 0.969, 0.5851], ["O", "2i", 0.2341, 0.8516, 0.1713], ["O", "2i", 0.2448, 0.6592, 0.6512], ["O", "2i", 0.3145, 0.5329, 0.1169], ["O", "2i", 0.3172, 0.8531, 0.86], ["O", "2i", 0.3456, 0.2246, 0.3574]], "relaxed_in": "r²SCAN+U (U = 2.5 eV on Fe)", "starting_structure": "a calculated one from the Alexandria database"}, "values": {"refractive_index_at_long_wavelengths": 1.69, "electronic_permittivity": 2.87, "refractive_index_at_589_nm": 1.74, "refractive_index_at_589_nm_by_polarisation": {"at 5° from b": 1.68, "perpendicular to the ab plane": 1.75, "nearly perpendicular to the bc plane": 1.77}, "birefringence_at_long_wavelengths": 0.076, "birefringence_at_589_nm": 0.094, "abbe_number": null, "onset_of_direct_absorption_at_1_per_μm_eV": 2.92, "onset_above_band_gap_eV": 1.11, "onset_of_direct_absorption_at_10_per_μm_eV": 3.79, "direct_absorption_at_589_nm_per_μm": 0.039, "efficiency_of_an_ideal_solar_cell_0.5_μm_thick_by_direct_absorption_percent": 4.5}, "ground_state": {"method": "r²SCAN+U", "program": "dft", "energy_above_hull_meV_per_atom": 85, "magnetic_order": "antiferromagnetic"}, "notes_on_the_results": {"notes": ["Every transition is moved up by 0.61 eV, which makes the least direct gap 1.84 eV, as in HSE06. The band gap in HSE06 is 1.82 eV, and without phonons nothing is absorbed between the two.", "The transition across r²SCAN+U's least direct gap is forbidden or nearly so: its Kane energy 2|p|²/m is under 0.01 eV. No transition at that point up to 3.0 eV higher has a mean Kane energy of 1 eV.", "Direct absorption that is under 1 per μm, but can still matter in a thick piece, begins at the least direct gap of 1.84 eV.", "Some polarisation reaches 1 per μm at 2.83 eV, but from 3.05 to 3.27 eV none does, and only at 3.66 eV do they all. The first polarisation lies at 46° from c and the last at 8° from a, 54° apart. In between, the strongest absorption falls back to 0.44 per μm, at 3.25 eV.", "Up to 9 eV, the mean ε₂, smoothed by 0.1 eV, has peaks of 1.6 at 4.0 eV and 1.2 at 4.7 eV.", "Light of 589 nm lies above the direct gap, so the index there is the real part of a complex one, which we haven't tested and which can change fast with the wavelength. The mean index rises by 0.0392 from 656 to 486 nm, for an Abbe number of 18.8, which doesn't count, since the crystal absorbs at or near those wavelengths.", "Sunlight (AM1.5G) offers 19.2 mA/cm² above the band gap of 1.82 eV, of which a film 500 nm thick on a mirror, with no reflection at its front, absorbs 3.3. With only the radiative loss of a perfect absorber with that gap, a film's efficiency would be 4.5%.", "A weaker band lies below the main absorption, and the onset at 1 per μm may be either's."]}, "run_times": {"this_property": ["HSE06 single point with band energies (50 atoms, 12 k-points, bands at 4 k-points, spin-polarised): 74 s on 32 vCPUs (AMD EPYC).", "r²SCAN+U single point with independent-particle optics (50 atoms, 60 k-points, 30-point k-mesh for the optics, 376 bands, k·p interpolation between the k-points, spin-polarised): 2.9 min on 16 vCPUs (AMD EPYC).", "r²SCAN+U single point with independent-particle optics (50 atoms, 60 k-points, 1 k-point for the optics, 103 empty bands, spin-polarised): 3.1 min on 16 vCPUs (AMD EPYC).", "Together these used 2.3 vCPU-hours."]}}